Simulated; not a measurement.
{"material": "I4/mcm Co₂B(110) on Pm-3n W(111)", "family": "joints between two conductors", "design": {"substrate": "W Pm-3n", "film": "Co2B", "fit": 1}, "method": "One abrupt interface between two stoichiometric slabs in vacuum, at 0 K, with the film strained to the substrate. Each crystal was relaxed beforehand in r²SCAN+rVV10 in VASP. The learned potential PET-MAD ranked its faces and endings, and with D3 chose the arrangement, and but for a ferromagnet set the film's thinning and inner displacements and each slab's far face, which DFT holds as they are. r²SCAN+rVV10 in our DFT code (PAW, 480 eV, dipole correction) relaxed up to 6 Å on each side of the interface, and the same atoms of each slab alone, for up to three pairs of endings. The values are those of the pair with the highest work of separation less what its two cuts cost in the potential.", "check_against_measurements": {"summary": "The works were compared with published values for 30 pairs. The 6 pairs of solid elements, whose values rest on estimated surface energies, were 0.27 J/m² off (root mean square), but the 24 of a metal on a carbide, nitride or boride, mostly measured as liquid drops and then raised by 28% (the median by which the solid metals' calculated surface energies exceed their liquids' measured surface tensions), were 1.3 J/m² too high on average, and their differences hardly beat predicting none (1.15 against 1.26 J/m²). The work functions of 41 faces, nearly all of elements, were 0.31 eV off, and 0.11 eV too low on average. Works between other compounds, and the distance, are unchecked. About a fifth of the library was added after this comparison: most of its magnets, ordered alloys and semimetals, every crystal of over 24 atoms, and those with Pr, Nd or a noble gas.", "properties": {"work of separation": {"bar": "missed, with an error in a change of 1.18 J/m², against a bar of 0.45 and 1.44 for predicting no change", "least_change_taken_as_resolved": "1.45 J/m²"}, "contact potential": {"bar": "missed, with an error in a change of 0.41 eV, against a bar of 0.30 and 0.82 for predicting no change", "least_change_taken_as_resolved": "0.45 eV"}}}, "known_limit": "Where a line on other endings gives only their values, their warnings weren't printed. Such an ending may have a field, charge in its bands, next to no gap or rearranged atoms, as about half of those in a test of junctions did.", "warnings": ["Nothing tests whether the two crystals would react, or whether this interface could be grown. Other faces, endings or oxygen contents can give very different values."], "substrate": {"formula": "W", "space_group": "Pm-3n", "lattice_lengths_A": [5.037, 5.037, 5.037], "face": "(111)", "cells_in_the_ending": 1, "outer_planes_before_relaxing": "W₃, W at 0.7 Å, W₃ at 1.5 Å, W at 2.2 Å", "bare_work_function_eV": 4.49}, "film": {"formula": "Co2B", "space_group": "I4/mcm", "lattice_lengths_A": [4.914, 4.914, 4.244], "face": "(110)", "cells_in_the_ending": 1, "outer_planes_before_relaxing": "Co₂, Co at 1.2 Å, B₂ at 1.7 Å, Co at 2.3 Å", "bare_work_function_eV": 4.95}, "fit": "3 cells of Co₂B(110) on 1 of W(111), with [1-13] along [10-1], in 43.9 Å² and 104 atoms; the film is strained by +2.5% and −3.1% in the plane and +0.3% along its normal", "values": {"work_of_separation_J_per_m2": 6.54, "shortest_distance_across_A": 2.36, "contact_potential_eV": 0.46}, "standard_errors": {"work_of_separation_J_per_m2": 0.05, "contact_potential_eV": 0.17, "shortest_distance_across_A": 0.09}, "definitions": {"work_of_separation_J_per_m2": "The energy to part the interface into two relaxed slabs, with the film still strained.", "shortest_distance_across_A": "The shortest distance between an atom of the substrate and one of the film.", "contact_potential_eV": "The film's work function less the substrate's, on the bare faces that join.", "standard_errors": "Rough allowances for tied endings, a field in a slab or charge in r²SCAN's bands. They aren't statistical, and leave out the method's own error."}, "search": ["the learned potential PET-MAD, with D3's dispersion, relaxed 32 placings of 4 pairs of endings, and has a work of separation of 6.08 J/m² for this one", "W ends, before relaxing and in one cell of its face, in W₃, W at 0.7 Å, W₃ at 1.5 Å, W at 2.2 Å", "Co₂B ends, before relaxing and in one cell of its face, in Co₂, Co at 1.2 Å, B₂ at 1.7 Å, Co at 2.3 Å", "the potential has no spin, and was given Ni in place of Co", "in the search, ferromagnetic Co₂B kept its bulk's structure throughout"], "other_endings": ["in the same DFT with W ending in W, W₃ at 0.7 Å, W at 1.5 Å, W₃ at 2.2 Å and Co₂B ending in Co, B₂ at 0.6 Å, Co at 1.1 Å, Co₂ at 2.3 Å, which ranks 0.10 J/m² behind: contact potential +0.11 eV and work of separation 6.44 J/m²", "in the same DFT with Co₂B ending in Co, B₂ at 0.6 Å, Co at 1.1 Å, Co₂ at 2.3 Å, which ranks 0.52 J/m² behind: contact potential −0.02 eV and work of separation 6.02 J/m²", "another pair of endings ties with the first, in this ranking or in the potential's alone, so its values could have come first"], "bonding": "shortest distance across 2.36 Å (Co–W, the film's atom first); contacts within 1.17 times their covalent radii and 0.7 Å of both atoms' shortest: Co–W 56.9 per nm² at 2.36–3.09 Å", "structure": {"cell_A": [[7.123, 0.0, 0.0], [-3.562, 6.169, 0.0], [0.0, 0.0, 38.4]], "symbols": "W W W W W W W W W W W W W W W W W W W W W W W W W W W W W W W W Co B B Co Co Co Co B B Co Co Co Co B B Co Co Co Co B B Co Co Co Co B B Co Co Co Co B B Co Co Co Co B B Co Co Co Co B B Co Co Co Co B B Co Co Co Co B B Co Co Co Co B B Co Co Co Co B B Co Co Co", "substrate_atoms": 32, "positions_from_the_learned_potential_A": [[0.0, 4.12, 6.82], [2.88, 4.62, 7.4], [1.69, 0.17, 7.41], [6.13, 1.37, 7.41], [3.57, 2.06, 7.99], [0.92, 5.61, 8.69], [-1.75, 4.15, 8.69], [0.84, 2.57, 8.69], [0.0, 0.0, 9.51], [2.7, 0.52, 10.19], [5.32, 2.08, 10.19], [2.66, 3.57, 10.19], [0.0, 4.11, 10.92], [0.89, 1.54, 11.63], [5.35, 0.0, 11.63], [4.45, 4.63, 11.63], [3.56, 2.06, 12.37], [-0.87, 2.57, 13.12], [1.77, 4.12, 13.12], [-0.9, 5.64, 13.12], [0.0, 0.0, 13.83], [4.44, 3.62, 14.5], [1.76, 2.04, 14.5], [4.48, 0.51, 14.5], [-0.0, 4.11, 15.41], [2.67, 4.66, 16.04], [-1.81, 6.15, 16.05], [-0.86, 1.53, 16.05], [3.56, 2.06, 16.57], [0.95, 5.92, 17.4], [-2.04, 4.03, 17.41], [1.1, 2.37, 17.42], [1.19, 2.05, 31.58], [1.19, 4.11, 31.01], [2.97, 3.08, 31.01], [2.97, 5.14, 30.44], [0.59, 1.01, 29.26], [1.79, 3.09, 29.26], [2.97, 5.14, 28.09], [2.97, 3.08, 27.52], [1.19, 4.11, 27.52], [1.19, 2.05, 26.95], [2.37, 4.1, 25.78], [0.01, 0.01, 25.78], [1.19, 2.05, 24.6], [1.19, 4.11, 24.04], [2.97, 3.08, 24.04], [2.97, 5.14, 23.47], [0.59, 1.01, 22.29], [1.79, 3.09, 22.29], [2.97, 5.14, 21.12], [2.97, 3.08, 20.55], [1.19, 4.11, 20.55], [1.19, 2.05, 19.98], [2.37, 4.1, 18.81], [0.01, 0.01, 18.81], [1.19, 6.17, 31.58], [4.75, 2.05, 31.01], [-0.59, 1.03, 31.01], [-0.59, 3.08, 30.44], [0.59, 5.13, 29.26], [5.35, 1.04, 29.26], [-0.59, 3.08, 28.09], [-0.59, 1.03, 27.52], [4.75, 2.05, 27.52], [1.19, 6.17, 26.95], [5.93, 2.04, 25.78], [0.01, 4.12, 25.78], [1.19, 6.17, 24.6], [4.75, 2.05, 24.04], [-0.59, 1.03, 24.04], [-0.59, 3.08, 23.47], [0.59, 5.13, 22.29], [5.35, 1.04, 22.29], [-0.59, 3.08, 21.12], [-0.59, 1.03, 20.55], [4.75, 2.05, 20.55], [1.19, 6.17, 19.98], [5.93, 2.04, 18.81], [0.01, 4.12, 18.81], [-2.37, 4.11, 31.58], [-2.37, 6.17, 31.01], [-0.59, 5.14, 31.01], [2.97, 1.03, 30.44], [4.15, 3.07, 29.26], [-1.77, 5.15, 29.26], [2.97, 1.03, 28.09], [-0.59, 5.14, 27.52], [-2.37, 6.17, 27.52], [-2.37, 4.11, 26.95], [-1.19, 6.16, 25.78], [3.57, 2.06, 25.78], [-2.37, 4.11, 24.6], [-2.37, 6.17, 24.04], [-0.59, 5.14, 24.04], [2.97, 1.03, 23.47], [4.15, 3.07, 22.29], [-1.77, 5.15, 22.29], [2.97, 1.03, 21.12], [-0.59, 5.14, 20.55], [-2.37, 6.17, 20.55], [-2.37, 4.11, 19.98], [-1.19, 6.16, 18.81], [3.57, 2.06, 18.81]], "relaxed_positions_A": [[0.0, 4.12, 6.82], [2.88, 4.62, 7.4], [1.69, 0.17, 7.41], [6.13, 1.37, 7.41], [3.57, 2.06, 7.99], [0.92, 5.61, 8.69], [-1.75, 4.15, 8.69], [0.84, 2.57, 8.69], [0.0, 0.0, 9.51], [2.7, 0.52, 10.19], [5.32, 2.08, 10.19], [2.66, 3.57, 10.19], [0.0, 4.11, 10.92], [0.89, 1.54, 11.63], [5.35, 0.0, 11.63], [4.45, 4.63, 11.63], [3.56, 2.06, 12.36], [-0.88, 2.57, 13.1], [1.78, 4.12, 13.1], [-0.9, 5.65, 13.1], [0.0, -0.0, 13.83], [4.44, 3.6, 14.53], [1.79, 2.05, 14.53], [4.46, 0.53, 14.53], [0.0, 4.11, 15.28], [2.67, 4.66, 16.01], [-1.8, 6.16, 16.01], [-0.87, 1.53, 16.01], [3.57, 2.05, 16.72], [0.84, 5.76, 17.41], [-1.87, 4.01, 17.41], [1.01, 2.56, 17.4], [1.18, 2.06, 31.59], [1.18, 4.12, 31.02], [2.97, 3.09, 31.02], [2.97, 5.15, 30.45], [0.58, 1.02, 29.28], [1.78, 3.1, 29.28], [2.97, 5.15, 28.1], [2.97, 3.09, 27.54], [1.18, 4.12, 27.54], [1.18, 2.06, 26.97], [2.37, 4.11, 25.79], [0.0, 0.02, 25.79], [1.18, 2.06, 24.62], [1.18, 4.12, 24.05], [2.97, 3.09, 24.05], [2.96, 5.14, 23.47], [0.6, 1.06, 22.31], [1.76, 3.06, 22.32], [3.0, 5.18, 21.12], [2.92, 3.18, 20.61], [1.31, 4.12, 20.6], [1.14, 2.05, 19.91], [2.47, 4.12, 18.72], [-0.0, 0.01, 18.26], [1.18, 6.18, 31.59], [4.75, 2.06, 31.02], [-0.6, 1.03, 31.02], [-0.6, 3.09, 30.45], [0.58, 5.14, 29.28], [5.35, 1.05, 29.28], [-0.6, 3.09, 28.1], [-0.6, 1.03, 27.54], [4.75, 2.06, 27.54], [1.18, 6.18, 26.97], [5.93, 2.05, 25.79], [0.0, 4.13, 25.79], [1.18, 6.18, 24.62], [4.75, 2.06, 24.05], [-0.6, 1.03, 24.05], [-0.59, 3.1, 23.47], [0.59, 5.16, 22.29], [5.34, 1.0, 22.32], [-0.6, 3.07, 21.18], [-0.58, 0.99, 20.51], [4.86, 2.0, 20.59], [1.19, 6.15, 19.94], [5.9, 1.97, 18.71], [-0.01, 4.12, 19.08], [-2.38, 4.12, 31.59], [-2.38, 6.18, 31.02], [-0.6, 5.15, 31.02], [2.97, 1.03, 30.45], [4.15, 3.08, 29.28], [-1.78, 5.16, 29.28], [2.97, 1.03, 28.1], [-0.6, 5.15, 27.54], [-2.38, 6.18, 27.54], [-2.38, 4.12, 26.97], [-1.2, 6.16, 25.79], [3.57, 2.07, 25.79], [-2.38, 4.12, 24.62], [-2.38, 6.18, 24.05], [-0.6, 5.15, 24.05], [2.97, 1.04, 23.47], [4.16, 3.1, 22.29], [-1.8, 5.14, 22.3], [2.93, 1.04, 21.17], [-0.69, 5.25, 20.58], [-2.43, 6.19, 20.5], [-2.35, 4.14, 19.93], [-1.26, 6.26, 18.72], [3.56, 2.06, 19.08]], "largest_force_eV_per_A": 0.025}, "run_times": ["structure search with the learned potential PET-MAD and D3 (104 atoms): 191 s on 16 vCPUs (AMD EPYC).", "r²SCAN+rVV10 relaxation of a slab in our DFT code, 9 runs (32 to 104 atoms): 82 to 4,064 s each on 16 vCPUs (AMD EPYC, Intel Xeon).", "r²SCAN+rVV10 single point of a slab in our DFT code, 3 runs (104 atoms): 810 to 1,161 s each on 60 vCPUs (AMD EPYC, Intel Xeon).", "r²SCAN+rVV10 single point of a slab in our DFT code, 4 runs (32 to 72 atoms): 29 to 499 s each on 16 vCPUs (AMD EPYC)."]}